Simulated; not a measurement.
{"formula": "LaNiIrGe2", "space_group": "I-4m2", "property": "optical response and colour of a metal", "method": {"name": "r²SCAN", "program": "dft", "known_error": "In our tests on 21 metals, its reflectance near 633 nm missed the measured one by 4 percentage points in the median, but by 19 to 28 in copper, TiN and AuAl₂, and in an earlier test by 38 in VN."}, "notes": ["The spectrum is that of independent particles, without local fields or spin–orbit coupling. The free electrons' damping isn't calculated, but taken as 0.1 eV. The transitions between bands are smeared by 0.1 eV, and their lifetimes, which would smooth peaks and dips, are left out.", "A reflectance is a flat surface's at normal incidence, and the colour is that of its mirror reflection in daylight. They and ε are means over polarisations. The film is free-standing and has that mean ε, and the sunlight is AM1.5G. The sphere is far smaller than the wavelength, and a value for a range is a mean over photon energy. The dip is the lowest clear local minimum from 390 to 750 nm, and its place is only rough.", "These are the figures of the magnetic order that is given, and can change much with that order. The plasma energy and colour can be far off if the moments are false. r²SCAN misplaces the f levels of La, so the transitions from or to them are unreliable.", "The lowest plasmon is taken as the first energy at which ε₁ rises through zero with an ε₂ under 2, or under 5 if that zero is sharp. The strongest peak of energy loss can lie far higher. Over 8 eV ε₁ often grazes zero, so the plasmon can be many eV wide, and another zero could have counted. Its energy hasn't been tested against measurement.", "The remaining notes are on the crystal's structure and ground state.", "r²SCAN can give a metal moments that are too large, or that the real one lacks, and can choose the wrong order."], "caution": "The crystal's structure or ground state is in some doubt; see the notes after the results.", "values": {"unscreened_plasma_energy_of_free_electrons_eV": 4.02, "least_unscreened_plasma_energy_over_polarisations_eV": 3.37, "polarisation_of_plasmon_and_onset": "along c", "lowest_plasmon_eV": 14.69, "interband_onset_eV": null, "reflectance_percent": {"450 nm": 47, "550 nm": 43, "633 nm": 45, "650 nm": 44}, "permittivity_at_633_nm": {"ε1": 5.7, "ε2": 15}, "dip_in_reflectance": {"wavelength_nm": 720, "reflectance_percent": 42}, "interband_ε2": {"0.5 eV": 46, "0.75 eV": 35, "1 eV": 25, "1.25 eV": 18, "1.5 eV": 13, "2 eV": 15, "3 eV": 10, "5 eV": 8.7}, "colour_CIELAB": {"L*": 73, "a*": 1, "b*": -2, "C*": 3}, "sunlight_absorbed_by_an_opaque_piece_percent": 48, "daylight_through_a_10_nm_film_percent": 29, "width_of_hyperbolic_range_eV": 0.0, "absorption_of_a_small_sphere_in_water_um2_per_um3": {"400 to 700 nm": 16, "700 to 1350 nm": 8.0}, "mean_interband_ε2_from_800_to_2500_nm": 26}, "structure": {"cell": {"a": 4.155, "c": 10.544}, "sites": [["La", "2a", 0, 0, 0], ["Ni", "2c", 0, 0.5, 0.25], ["Ir", "2d", 0, 0.5, 0.75], ["Ge", "4e", 0, 0, 0.3714]], "relaxed_in": "r²SCAN", "starting_structure": "a calculated one from the Alexandria database"}, "ground_state": {"method": "r²SCAN", "program": "dft", "energy_above_hull_meV_per_atom": 83, "magnetic_order": "ferromagnetic"}, "notes_on_the_results": {"notes": ["The free electrons' plasma energy is 4.02 eV (3.4 across c and 5.1 along c). The plasmon is given for light polarised along c, where the crystal conducts best. That polarisation's ε₁ first rises through zero at 1.66 eV, but with an ε₂ of 9.2 that is too damped to count as a plasmon. The lowest zero that is sharp, or has little loss, is the plasmon at 14.69 eV.", "Up to 8 eV, the mean ε₂ of the transitions between bands has a local peak of 16 at 2.5 eV. For light polarised along c, the ε₂ of the transitions between bands is already over 1 at 0.3 eV, the lowest energy that is looked at, so no onset is given. A clear window, in which it stays under 1 just above the plasmon, is looked for only where the plasmon lies under 5 eV.", "At 633 nm, depending on the polarisation, it reflects 47% across c and 41% along c, a contrast of 5 points by the unrounded values.", "Between 0.5 and 5 eV, a small sphere of it in water absorbs with its most prominent peak at 1.54 eV, where its cross-section for each volume is 12 μm² per μm³ and ε is −2.8 + 8.6i for the polarisation that absorbs most. By 5 eV that cross-section has risen further, to 45. The sphere's plasmon needs ε₁ near −3.5 and a small ε₂.", "From 5.43 eV to 6.23 eV, ε₁ is negative for one polarisation and positive for another, and that is the widest of several such stretches. But to count as hyperbolic it has to be larger in size than ε₂ in both, and no such range is 0.05 eV wide. Within that stretch it comes nearest at 5.76 eV, where ε is 2.2 + 9.0i across c and −0.81 + 9.2i along c.", "The remaining notes are on the crystal's structure and ground state.", "The crystal lies 83 meV per atom above another structure of this formula, one built by analogy with a form of CeNiIrGe₂, in space group P4/nmm."]}, "run_times": {"this_property": ["r²SCAN single point with independent-particle optics (5 atoms, 972 k-points, 486-point k-mesh for the optics, 88 bands, k·p interpolation between the k-points, spin-polarised): 2.8 min on 4 vCPUs (Intel Xeon)."]}}